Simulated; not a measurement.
{"formula": "Ca7NbSi4O17F", "space_group": "Pc", "property": "doping limits", "method": {"name": "r²SCAN supercells of the charged native defects, at one k-point, corrected for their size, and set against HSE06's band edges", "program": "VASP 6.6.1, with our DFT code for the band edges and the permittivity, and pydefect 0.10.1 for the correction", "known_error": "Where two crystals' limits differed by 0.75 eV or more, the one with the lower value had reached the higher measured carrier density in 26 of 26 p-type pairs, mostly against three oxides, and 36 of 47 n-type ones, and in wide gaps the limits can be too hopeful by 0.7 eV or more."}, "notes": ["A limit is the Fermi level at which the first of these native defects costs nothing, and says nothing of whether a dopant dissolves or is shallow. The growth may be as rich in F as the element is at 0 K, and isn't limited by the hot gas.", "Aligned by the mean electrostatic potential, HSE06's valence-band top lies 0.78 eV below r²SCAN's, and its conduction-band bottom 0.45 eV above r²SCAN's, whose gap is 4.36 eV with the supercell's settings. HSE06 can make a gap this wide too narrow, and both limits too hopeful. In our tests the limits were up to 0.7 eV too hopeful in main-group oxides and nitrides, and the gaps fell shortest in salts, while those of titanates and a tantalate were about right. The chemical potentials are bounded by the crystal's competing phases, calculated in our DFT code with r²SCAN at 0 K, and by O₂ at 1000 K and 1 bar, with free energies from CODATA and the NIST-JANAF tables. Any lower form of its own formula is ignored.", "The remaining notes are on the crystal's structure and ground state.", "In a wide-gap oxide of Ti, V, Nb, Ta, Mo or W, the gap in r²SCAN is typically 0 to 15% below the measured edge of absorption, by our tests."], "values": {"host_band_gap_eV": 5.59, "p_type_limit_above_valence_band_eV": null, "n_type_limit_below_conduction_band_eV": null, "growth_for_these_limits": "the best for each doping", "are_only_lower_bounds": true}, "structure": {"cell": {"a": 7.382, "b": 10.436, "c": 10.824, "beta": 109.7}, "sites": [["Ca", "2a", 0, 0.1197, 0], ["Ca", "2a", 0.1358, 0.3345, 0.7345], ["Ca", "2a", 0.2054, 0.1479, 0.3773], ["Ca", "2a", 0.3299, 0.3643, 0.152], ["Ca", "2a", 0.5132, 0.1294, 0.9783], ["Ca", "2a", 0.647, 0.3466, 0.7478], ["Ca", "2a", 0.7135, 0.1677, 0.3908], ["Nb", "2a", 0.8258, 0.3603, 0.1271], ["Si", "2a", 0.0321, 0.4321, 0.4495], ["Si", "2a", 0.3347, 0.0535, 0.6924], ["Si", "2a", 0.4492, 0.4458, 0.4323], ["Si", "2a", 0.8959, 0.0581, 0.7018], ["O", "2a", 0.0158, 0.2805, 0.4687], ["O", "2a", 0.0565, 0.2629, 0.1862], ["O", "2a", 0.1131, 0.0306, 0.6942], ["O", "2a", 0.2602, 0.4733, 0.4776], ["O", "2a", 0.3155, 0.002, 0.5481], ["O", "2a", 0.3912, 0.2021, 0.727], ["O", "2a", 0.4181, 0.4694, 0.8011], ["O", "2a", 0.4561, 0.0348, 0.3138], ["O", "2a", 0.4541, 0.2974, 0.3941], ["O", "2a", 0.6244, 0.4877, 0.5627], ["O", "2a", 0.6418, 0.271, 0.1788], ["O", "2a", 0.7518, 0.2797, 0.9635], ["O", "2a", 0.7622, 0.0058, 0.5608], ["O", "2a", 0.8745, 0.2091, 0.7253], ["O", "2a", 0.9067, 0.4871, 0.3052], ["O", "2a", 0.9031, 0.0236, 0.3302], ["O", "2a", 1.0053, 0.4953, 0.0756], ["F", "2a", 0.233, 0.2528, 0.9564]], "relaxed_in": "r²SCAN", "starting_structure": "a measured one from the Crystallography Open Database"}, "ground_state": {"method": "r²SCAN", "program": "our DFT code", "energy_above_hull_meV_per_atom": 0, "magnetic_order": "none"}, "notes_on_the_results": {"notes": ["The limits are from vacancies of Ca, Nb, Si, O and F; the vacancy of a whole Si₂O₇ ion; interstitial Ca, Nb, Si, O and F; the antisites F on O, F on Ca, F on Nb, F on Si, O on Ca, O on Nb, O on Si, Ca on F, Ca on O, Nb on F, Nb on O, Nb on Ca, Nb on Si, Si on F, Si on O, Si on Ca, O on F, Ca on Nb and Si on Nb. Of the sites of Ca, Si and O, only three each were calculated. Net charges are in brackets, with any spin. With its electrons paired, each is taken at its usual charges, or, if it has none, at growing charges of both signs, up to one that is too great for it, and beyond 4 only as far as its ions' full charges lead. Unpaired electrons are tried where one of those states has a level for them. A listed state needn't be the defect's stable one anywhere in the gap, and at a high charge may include carriers that the host traps beside it. No molecular ion was calculated as an interstitial. The supercell has 120 atoms, and its images lie 10.9 Å apart. There, at one mean-value k-point, away from Γ, VASP relaxed 344 defect structures with PBEsol, and then, with r²SCAN, each defect's best at each charge that it held. A relaxation stops, often at its first step in the second functional, once it is predicted to gain under 4 meV more in the first or 8 meV in the second, and that gain is counted. One that runs out of steps may have up to 50 meV left. The size correction (after Kumagai and Oba) uses a static permittivity of 9.5 to 13.3 by axis.", "p-type limit: not settled, since a calculation gave no energy for Nb on Si (+) and the whole cell rearranged around one form of Ca on O (4+), which might pin first. The structures that did settle put it at 1.28 eV or more, counted from the valence-band top into the gap. With the Fermi level at that value, F on O (+) and the F vacancy (+) cost nothing. This is with chemical potentials, counted from the elements at 0 K, of −5.75 eV for Ca, −8.00 eV for Nb, −7.38 eV for Si, −1.10 eV for O and −3.80 eV for F, in equilibrium with O₂ gas at 1000 K and 1 bar, solid Ca₂Nb₂O₇ from the Materials Project and solid Ca₂SiO₄ from the Materials Project.", "In that growth, with the Fermi level at the valence-band top, the formation energies, in the order in which the donors would pin it, are −1.28 eV for F on O (+), −1.28 eV for the F vacancy (+), −3.55 eV for Nb on Ca (3+), −2.15 eV for the O vacancy (2+), −2.04 eV for interstitial Ca (2+), −3.06 eV for interstitial Si (4+), −1.45 eV for Si on Ca (2+), −3.58 eV for the Si₂O₇ vacancy (6+), −2.56 eV for interstitial Nb (5+), −1.84 eV for Ca on O (4+), −0.79 eV for Nb on Ca (2+, spin 1/2), −1.85 eV for Si on F (5+), −0.99 eV for Ca on F (3+), −1.94 eV for Si on O (6+), −1.17 eV for interstitial Nb (4+, spin 1/2), −0.99 eV for the Si₂O₇ vacancy (5+, spin 1/2), −0.96 eV for Nb on F (6+), −0.04 eV for Nb on F (5+, spin 1/2), 0.29 eV for Nb on O (7+), 0.77 eV for Nb on O (6+, spin 1/2), 0.66 eV for Si on O (5+, spin 1/2), 0.61 eV for Si on F (4+, spin 1/2), 0.82 eV for Si on O (4+), 0.65 eV for Ca on O (3+, spin 1/2), 1.43 eV for Nb on O (5+), 2.20 eV for Nb on F (4+, spin 1), 1.73 eV for Si on F (3+), 3.10 eV for Nb on O (4+, spin 1/2), 2.36 eV for Ca on F (2+, spin 1/2), 1.19 eV for the O vacancy (+, spin 1/2), 3.87 eV for Si on O (3+, spin 1/2), 2.97 eV for Ca on O (2+), 4.46 eV for Nb on F (3+, spin 3/2), 4.79 eV for O on Si (3+, spin 1/2), 1.77 eV for Si on Ca (+, spin 1/2), 5.55 eV for Nb on O (3+, spin 1), 3.99 eV for O on Si (2+, spin 1), 6.12 eV for F on Si (3+), 4.41 eV for O on Ca (2+), 5.16 eV for Si on F (2+, spin 1/2), 7.78 eV for F on Nb (3+, spin 3/2), 5.90 eV for O on Nb (2+, spin 3/2), 5.90 eV for F on Si (2+, spin 1/2), 7.58 eV for Si on O (2+), 8.13 eV for Nb on F (2+), 8.16 eV for F on Nb (2+, spin 1), 4.45 eV for O on Ca (+, spin 1/2), 9.41 eV for Nb on O (2+, spin 1/2), 4.90 eV for O on Si (+, spin 1/2), 6.18 eV for Ca on F (+, spin 1), 6.49 eV for O on Nb (+, spin 1), 7.34 eV for F on Si (+), 9.13 eV for F on Nb (+, spin 1/2), 10.38 eV for Si on F (+), 11.57 eV for Nb on F (+, spin 1/2), 11.71 eV for Si on O (+, spin 1/2) and 13.87 eV for Nb on O (+). Where a defect costs more at a greater charge, by these energies it never takes that charge with the Fermi level in the gap. For interstitial F (+), a lower form of Nb on O (+) and a lower form of Nb on O (7+) there is only a rough estimate from PBEsol, by which each would pin the Fermi level later. F on O (+) has 1 Nb at 2.17 Å and 3 Ca at 2.47 to 2.57 Å, where O had 1 Nb at 1.88 Å and 3 Ca at 2.43 to 2.53 Å.", "n-type limit: not settled, since a calculation gave no energy for the Si vacancy (4−), which might pin first. The structures that did settle put it at 0.72 eV or more, counted from the conduction-band bottom into the gap. With the Fermi level at that value, the Ca vacancy (2−) and O on F (−) cost nothing. This is with chemical potentials, counted from the elements at 0 K, of −3.05 eV for Ca, −0.70 eV for Nb, −1.31 eV for Si, −4.01 eV for O and −4.88 eV for F, in equilibrium with solid CaSiO₃ from the Materials Project, solid Ca₄Si₂O₇F₂ from the Materials Project and solid CaNb₂O₄ from the Materials Project.", "In that growth, with the Fermi level at the conduction-band bottom, the formation energies, in the order in which the acceptors would pin it, are −1.45 eV for the Ca vacancy (2−), −0.72 eV for O on F (−), −0.80 eV for Ca on Nb (3−), −0.16 eV for interstitial F (−), −0.27 eV for F on Ca (3−), 0.12 eV for interstitial O (2−), 0.17 eV for Si on Nb (−), 1.27 eV for F on Si (5−), 2.60 eV for the Nb vacancy (5−), 3.84 eV for F on Nb (6−), 2.87 eV for F on Si (4−, spin 1/2), 3.75 eV for O on Si (4−), 4.70 eV for F on Nb (5−, spin 1/2), 1.95 eV for Ca on Nb (2−, spin 1/2), 3.95 eV for the Nb vacancy (4−, spin 1/2), 6.71 eV for O on Nb (5−), 2.79 eV for F on Ca (2−, spin 1/2), 5.52 eV for F on Si (3−), 5.81 eV for O on Si (3−, spin 1/2), 7.75 eV for F on Nb (4−), 7.81 eV for O on Nb (4−, spin 1/2), 4.09 eV for O on Ca (2−), 6.27 eV for Si on F (3−), 4.78 eV for Si on O (2−), 2.66 eV for the Ca vacancy (−, spin 1/2), 2.85 eV for interstitial O (−, spin 1/2), 5.92 eV for Si on F (2−, spin 1/2), 9.13 eV for O on Nb (3−), 9.51 eV for F on Nb (3−, spin 1/2), 8.69 eV for O on Si (2−), 8.96 eV for F on Si (2−, spin 1/2), 11.15 eV for O on Nb (2−, spin 1/2), 5.85 eV for Si on O (−, spin 1/2), 5.99 eV for F on Ca (−), 12.03 eV for F on Nb (2−, spin 1), 6.50 eV for Si on F (−), 7.17 eV for O on Ca (−, spin 1/2), 11.64 eV for O on Si (−, spin 1/2), 12.65 eV for F on Si (−, spin 1), 14.61 eV for O on Nb (−) and 16.27 eV for F on Nb (−, spin 3/2). Where a defect costs more at a greater charge, by these energies it never takes that charge with the Fermi level in the gap. Around the Ca vacancy (2−), its 6 nearest O (at first 2.29 to 2.55 Å away) move by up to 0.5 Å outwards, and its nearest F (at first 2.38 Å away) moves about 0.25 Å outwards.", "F on Ca (+), F on Nb (4+), O on Ca (4+), O on Ca (3+), O on Nb (3+) and O on Si (4+) are left out, since each doesn't hold that charge here, and takes electrons from the valence band or from distant atoms. The F vacancy (−), O on Ca (4−), O on Ca (3−), Ca on F (−), Ca on O (2−), Nb on F (2−), Nb on O (−), Nb on O (3−), Nb on O (2−), Si on O (4−) and Si on O (3−) are left out, since each doesn't hold that charge here, and gives electrons to the conduction band or to distant atoms. O on Nb (7−), O on Si (6−), Ca on O (−) and Nb on F (−) are left out, since each gave no energy, so a limit may in truth lie deeper in the gap. Whether a defect holds a charge was tested only in PBEsol or r²SCAN, so a state that is left out might be held with the Fermi level between r²SCAN's band edge and HSE06's. One of the runs for each of F on Ca (3−), F on Nb (6−), F on Si (−, spin 1), F on Si (5−), O on Ca (2−), O on Ca (4−), O on Si (4−), Ca on F (−), Ca on O (2−), Nb on O (−), Nb on O (3−), Si on F (3−), Si on O (2−) and Si on O (4−) gave no usable energy, so a cheaper form may have been missed. A hole or an electron in a wide orbital that is made of a band's own states is taken to move with that band's edge from r²SCAN to HSE06. The formation energies above include that change, which is 0.78 eV for O on Si (3+, spin 1/2)."]}, "run_times": {"this_property": ["Our DFT code, r²SCAN single point (60 atoms, 20 k-points): 20 s on 16 vCPUs (AMD EPYC).", "Our DFT code, HSE06 single point with band energies (60 atoms, 6 k-points, bands at 3 k-points): 11 min on 16 vCPUs (AMD EPYC).", "Our DFT code, r²SCAN single point with band energies (60 atoms, 36 k-points, bands at 4 k-points): 36 s on 16 vCPUs (AMD EPYC).", "Our DFT code, r²SCAN DFPT Γ-point phonons, permittivity and Born charges with their ground state (60 atoms, 20 k-points, further k-points of its own for the field's response): 9.6 min on 16 vCPUs (AMD EPYC).", "pydefect, finite-size charge corrections, 407 runs: 2 to 5 s each on 4 vCPUs, summing to 17 min.", "Its runs, timed or not, include those on the perfect crystal, and any on an element, but not those behind its hull of competing phases."]}}